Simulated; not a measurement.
{"formula": "Ti4Fe7Ge6", "space_group": "Im-3m", "property": "optical response and colour of a metal", "method": {"name": "r²SCAN", "program": "dft", "known_error": "In our tests on 21 metals, its reflectance near 633 nm missed the measured one by 4 percentage points in the median, but by 19 to 28 in copper, TiN and AuAl₂, and in an earlier test by 38 in VN."}, "notes": ["The spectrum is that of independent particles, without local fields or spin–orbit coupling. The free electrons' damping isn't calculated, but taken as 0.1 eV. The transitions between bands are smeared by 0.1 eV, and their lifetimes, which would smooth peaks and dips, are left out.", "A reflectance is a flat surface's at normal incidence, and the colour is that of its mirror reflection in daylight. They and ε are means over polarisations. The film is free-standing and has that mean ε, and the sunlight is AM1.5G. The sphere is far smaller than the wavelength, and a value for a range is a mean over photon energy.", "These are the figures of the magnetic order that is given, and can change much with that order. The plasma energy and colour can be far off if the moments are false. Its magnetic order, with its orbitals, has less symmetry than the structure, and so adds to any difference between polarisations. Domains, or warmth, would average that part out.", "The lowest plasmon is taken as the first energy at which ε₁ rises through zero with an ε₂ under 2, or under 5 if that zero is sharp. The strongest peak of energy loss can lie far higher. Over 8 eV ε₁ often grazes zero, so the plasmon can be many eV wide, and another zero could have counted. Its energy hasn't been tested against measurement.", "The remaining notes are on the crystal's structure and ground state.", "r²SCAN puts the magnetic metals Cr, Fe and Co too low in energy beside many of their compounds, so one that has been made can seem unstable, most of all where that element is among its competing phases.", "r²SCAN can give a metal moments that are too large, or that the real one lacks, and can choose the wrong order."], "caution": "The crystal's structure or ground state is in some doubt; see the notes after the results.", "values": {"unscreened_plasma_energy_of_free_electrons_eV": 1.79, "least_unscreened_plasma_energy_over_polarisations_eV": 1.56, "polarisation_of_plasmon_and_onset": "in the direction in which the crystal conducts best", "lowest_plasmon_eV": 19.1, "interband_onset_eV": null, "reflectance_percent": {"450 nm": 49, "550 nm": 50, "633 nm": 52, "650 nm": 52}, "permittivity_at_633_nm": {"ε1": 5.0, "ε2": 22}, "interband_ε2": {"0.5 eV": 63, "0.75 eV": 51, "1 eV": 38, "1.25 eV": 32, "1.5 eV": 25, "2 eV": 21, "3 eV": 16, "5 eV": 10}, "colour_CIELAB": {"L*": 76, "a*": 1, "b*": 1, "C*": 2}, "sunlight_absorbed_by_an_opaque_piece_percent": 45, "daylight_through_a_10_nm_film_percent": 23, "absorption_of_a_small_sphere_in_water_um2_per_um3": {"400 to 700 nm": 12, "700 to 1350 nm": 4.8}, "mean_interband_ε2_from_800_to_2500_nm": 40}, "structure": {"cell": {"a": 7.753}, "sites": [["Ti", "8c", 0.25, 0.25, 0.25], ["Fe", "2a", 0, 0, 0], ["Fe", "12d", 0.25, 0, 0.5], ["Ge", "12e", 0.3072, 0, 0]], "relaxed_in": "r²SCAN", "starting_structure": "a guess, made by putting other elements into another crystal's structure, and relaxing or resizing it with learned potentials"}, "ground_state": {"method": "r²SCAN", "program": "dft", "energy_above_hull_meV_per_atom": 103, "magnetic_order": "ferrimagnetic", "kind_of_order_is_decided_in_this_method": false}, "notes_on_the_results": {"notes": ["The free electrons' plasma energy is 1.79 eV (2.2 along a, 1.6 at 14° from b and 1.6 at 14° from c). The plasmon is given for light polarised in the direction in which the crystal conducts best. That polarisation's ε₁ first rises through zero at 0.36 eV, but with an ε₂ of 80 that is too damped to count as a plasmon. The lowest zero that is sharp, or has little loss, is the plasmon at 19.10 eV.", "For light polarised in the direction in which the crystal conducts best, the ε₂ of the transitions between bands is already over 1 at 0.3 eV, the lowest energy that is looked at, so no onset is given. A clear window, in which it stays under 1 just above the plasmon, is looked for only where the plasmon lies under 5 eV.", "The absorption of a small sphere of it in water has no strong, clear peak between 0.5 and 5 eV, but rises to 52 μm² per μm³ by 5 eV. The sphere's plasmon needs ε₁ near −3.5 and a small ε₂.", "From 0.3 eV, the lowest energy that is looked at, to 0.36 eV, ε₁ is negative for one polarisation and positive for another. But to count as hyperbolic it has to be larger in size than ε₂ in both, and no such range is 0.05 eV wide. Within that stretch it comes nearest at 0.30 eV, where ε is −7.1 + 100i along a and 30 + 111i at 27° from c.", "The remaining notes are on the crystal's structure and ground state.", "The magnetic order is undecided, since the lowest states are too close to rank with confidence.", "In its magnetic order, a distortion strains the crystal by up to 0.5% and shifts atoms by up to 0.07 Å, which is averaged out in the structure that is given."]}, "run_times": {"this_property": ["r²SCAN single point with independent-particle optics (17 atoms, 8×8×8 k-mesh, 254 bands, k·p interpolation between the k-points, spin-polarised): 3.3 min on 16 vCPUs (Intel Xeon)."]}}